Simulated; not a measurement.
{"formula": "BaGa4Ge3", "space_group": "P4/mmm", "property": "orbital make-up of the electronic states", "method": {"name": "r²SCAN, with Löwdin's projections of the states", "program": "our DFT code", "known_error": "In our tests on 61 crystals, our DFT code and VASP agreed within 0.05 eV on a centre and 1 point on a share nine times in ten, but another choice of orbitals often changes a share by 10 to 60% of itself, and typically moves a centre by 0.1 eV, or by 0.3 for an early metal's d and 0.7 for a metal's p."}, "notes": ["Our DFT code projects the states on free atoms' orbitals, made orthogonal by Löwdin's method, and our own script averages over energy, so counts and shares are approximate.", "A shell's centre is the mean energy of the middle 80% of its filled states, over all its element's atoms, and its marks are the means around their 10% and 90% points. Its count includes its share of the bonds, so a formally empty shell has one too.", "Energies are from the Fermi level, and states are counted down to −17 eV. A shell may have gaps between its marks, so its centre is a mean and needn't be a level. Weight in a distant band can pull a mark far out, and the centre too.", "Densities of states are of both spins, and are converged to about 5%, except beside narrow peaks and in dips. Those at the Fermi level are averaged over about 0.1 eV, so beside a steep edge they take in its tail.", "The rest of the states lies in shells that aren't named, such as most elements' outer s, or in no orbital, as between the atoms. Most metals' empty p shells aren't projected on, so their neighbours' counts and shares take in part of that weight.", "The empty d shell of Ba is projected on for the shares, and not for the counts.", "The d shell of Ba is wide enough to take in part of the neighbours' states, so its weight at the Fermi level can be too high.", "These states are calculated without spin–orbit coupling, which would split Ba 5p."], "structure": {"cell": {"a": 4.882, "c": 7.329}, "sites": [["Ba", "1a", 0, 0, 0], ["Ga", "4i", 0, 0.5, 0.3258], ["Ge", "1b", 0, 0, 0.5], ["Ge", "2h", 0.5, 0.5, 0.1763]], "relaxed_in": "r²SCAN", "starting_structure": "a calculated one from the Alexandria database"}, "values": {"filled_shells": {"Ba 5p": {"electrons_per_atom": 5.9, "centre_eV": -14.15, "lower_mark_eV": -14.3, "upper_mark_eV": -13.0}, "Ga 4s": {"electrons_per_atom": 1.3, "centre_eV": -6.09, "lower_mark_eV": -10.5, "upper_mark_eV": -1.5}, "Ga 4p": {"electrons_per_atom": 1.9, "centre_eV": -4.25, "lower_mark_eV": -10.6, "upper_mark_eV": -0.7}, "Ge 4s": {"electrons_per_atom": 1.4, "centre_eV": -8.67, "lower_mark_eV": -11.2, "upper_mark_eV": -3.3}, "Ge 4p": {"electrons_per_atom": 2.8, "centre_eV": -3.63, "lower_mark_eV": -8.0, "upper_mark_eV": -1.1}}, "states_at_the_fermi_level_per_eV_per_atom": 0.28, "mean_states_per_eV_per_atom_in_ranges_from_the_fermi_level": {"−1.5 to 0 eV": 0.31, "−0.3 to 0 eV": 0.28, "0 to 0.3 eV": 0.31, "0 to 1.5 eV": 0.41}, "shares_at_the_fermi_level_percent": {"Ga 4p": 39, "Ge 4p": 21, "Ga 4s": 14, "Ba 5d": 11, "Ge 4s": 11, "the rest": 4}, "states_at_the_fermi_level_per_eV_per_atom_of_its_element": {"Ba 5d": 0.25, "Ga 4s": 0.081, "Ga 4p": 0.22, "Ge 4s": 0.081, "Ge 4p": 0.15}}, "ground_state": {"method": "r²SCAN", "program": "our DFT code", "energy_above_hull_meV_per_atom": 121, "magnetic_order": "none"}, "notes_on_the_results": {"notes": ["Within 1.5 eV of the Fermi level the density of states, per eV and atom and averaged over about 0.1 eV, is highest (0.51) at the upper end of that range. Within 1.5 eV of the Fermi level it is lowest (0.25) at −1.20 eV."]}, "run_times": {"this_property": ["Our DFT code, r²SCAN single point with density of states, 2 runs (8 atoms, 245 k-points, 1,764-point k-mesh for the density of states): 20 to 22 s each on 16 vCPUs (Intel Xeon).", "Of these, the runs added for the analysis of the shells (methods run: r²SCAN) used 5.9 vCPU-minutes.", "Of these, the runs added for the analysis of the Fermi level (methods run: r²SCAN) used 5.3 vCPU-minutes.", "A calculation may also rest on runs that weren't added for it."]}}